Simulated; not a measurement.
{"formula": "AlP3N3HBr4Cl6", "space_group": "P-1", "property": "relaxed structure and formation energy", "method": {"name": "r²SCAN+rVV10", "program": "dft", "known_error": "On molecular and organic crystals with hydrogen in our tests, none with a Hubbard U, it put 14 formation energies 0.1 eV per atom below their measured enthalpies, and made volumes 5% too small, on average. Its competing phases and elements may have used any of our builds. Put on one zero, their energies agreed within 0.13 meV per atom in nine of ten, but about one magnetic run in fifty ended in another state."}, "notes": ["The hull is built from a list of measured and predicted phases of these elements, in the same method. Most of those were relaxed by a learned potential and then loosely by DFT, which in a few left the potential's cell as it was.", "The cohesive energy is relative to free atoms, and not to free molecules.", "A label such as P1 counts that element's sites, in the structure's order.", "Our list of phases has no other structure of this formula, so none was compared.", "In a crystal of molecules, the gap in r²SCAN+rVV10 was typically 35 to 45% narrower than by G₀W₀ in our tests."], "caution": "Some of these results are doubtful; see the notes after them.", "structure": {"cell": {"a": 7.617, "b": 9.842, "c": 12.335, "alpha": 84.59, "beta": 85.08, "gamma": 73.24}, "sites": [["Al", "2i", 0.1982, 0.2483, 0.1743], ["P", "2i", 0.1395, 0.2451, 0.6849], ["P", "2i", 0.4044, 0.3533, 0.7846], ["P", "2i", 0.4832, 0.2356, 0.582], ["N", "2i", 0.1998, 0.3255, 0.7821], ["N", "2i", 0.3031, 0.1845, 0.6023], ["N", "2i", 0.4804, 0.6753, 0.3259], ["H", "2i", 0.0967, 0.3744, 0.8377], ["Br", "2i", 0.029, 0.2573, 0.3394], ["Br", "2i", 0.0733, 0.1482, 0.05], ["Br", "2i", 0.1875, 0.4795, 0.1039], ["Br", "2i", 0.5013, 0.123, 0.1952], ["Cl", "2i", 0.0346, 0.0965, 0.7564], ["Cl", "2i", 0.07, 0.6148, 0.3844], ["Cl", "2i", 0.3039, 0.9324, 0.44], ["Cl", "2i", 0.3556, 0.5512, 0.8214], ["Cl", "2i", 0.5315, 0.2359, 0.9091], ["Cl", "2i", 0.5227, 0.6495, 0.5603]], "relaxed_in": "r²SCAN+rVV10", "before_relaxation": {"source": "a calculated one from the Materials Cloud three-dimensional crystals database, as copied in the data set Massive Atomic Diversity", "space_group": "P-1", "cell": {"a": 7.979, "b": 9.945, "c": 13.143, "alpha": 84.77, "beta": 83.5, "gamma": 74.45}, "sites": [["Al", "2i", 0.1977, 0.2643, 0.1695], ["P", "2i", 0.1389, 0.2385, 0.6918], ["P", "2i", 0.3827, 0.3607, 0.7794], ["P", "2i", 0.4792, 0.2197, 0.598], ["N", "2i", 0.1834, 0.3414, 0.7722], ["N", "2i", 0.2999, 0.1751, 0.615], ["N", "2i", 0.4936, 0.6791, 0.3213], ["H", "2i", 0.0773, 0.3964, 0.8215], ["Br", "2i", 0.0614, 0.272, 0.3345], ["Br", "2i", 0.0617, 0.1578, 0.0673], ["Br", "2i", 0.174, 0.4947, 0.1016], ["Br", "2i", 0.4914, 0.152, 0.1678], ["Cl", "2i", 0.0499, 0.0907, 0.7734], ["Cl", "2i", 0.0651, 0.646, 0.3776], ["Cl", "2i", 0.3256, 0.9531, 0.4048], ["Cl", "2i", 0.3516, 0.5575, 0.8078], ["Cl", "2i", 0.4772, 0.2514, 0.9038], ["Cl", "2i", 0.496, 0.6884, 0.5424]]}}, "values": {"formation_energy_eV_per_atom": -0.853, "energy_above_hull_meV_per_atom": 13, "cohesive_energy_eV_per_atom": 3.35, "band_gap_eV": 3.77, "gap_is_direct": true, "least_direct_gap_eV": 3.77, "density_g_per_cm3": 2.62, "volume_Å3_per_atom": 24.44, "magnetic_order": "none", "dimensions_of_bonding": 0, "is_polar": false, "nearest_neighbours_Å": {"N–H": 1.04, "P–N": 1.55, "P–Cl": 1.96, "Al–Br": 2.3, "H–Br": 2.32}, "neighbours": {"Al": "4 Br (1 at 2.30, 2 at 2.31 and 1 at 2.34 Å) [AlBr₄ tetrahedron]", "P1, P2 and P3": "2 N at 1.55 to 1.66 Å (112 to 116° apart) and 2 Cl at 1.96 to 1.99 Å", "N1": "1 H at 1.04 Å and 2 P at 1.66 Å (P–N–P 124°)", "N2 and N3": "2 P at 1.55 to 1.59 Å (125 to 126° apart)", "H": "1 N at 1.04 Å, facing 1 Br at 2.32 Å (N–H···Br 157°)", "Br1, Br2 and Br4": "1 Al at 2.30 to 2.31 Å", "Br3": "1 H at 2.32 Å (bonded to another atom) and 1 Al at 2.34 Å", "Cl1, Cl2, Cl3, Cl4, Cl5 and Cl6": "1 P at 1.96 to 1.99 Å"}, "lowest_mixture_of_other_formulas": [{"formula": "PNCl2", "space_group": "P4_1", "share_of_atoms": 0.417, "formation_energy_eV_per_atom": -0.78, "structure_is_from": "our own calculations"}, {"formula": "P4N4Br8", "space_group": "P4_2/n", "share_of_atoms": 0.194, "formation_energy_eV_per_atom": -0.409, "structure_is_from": "the Materials Project"}, {"formula": "AlCl3", "space_group": "C2/m", "share_of_atoms": 0.167, "formation_energy_eV_per_atom": -1.856, "structure_is_from": "the Materials Project"}, {"formula": "AlPBr8", "space_group": "Pna2_1", "share_of_atoms": 0.139, "formation_energy_eV_per_atom": -0.741, "structure_is_by_analogy": true}, {"formula": "NH4Br", "space_group": "P-43m", "share_of_atoms": 0.083, "formation_energy_eV_per_atom": -0.6, "structure_is_from": "the Materials Project"}], "energy_above_that_mixture_meV_per_atom": 13}, "notes_on_the_results": {"notes": ["DFT reaches this structure both by itself and after a learned potential has taken the relaxation's first steps. No distortion of lower symmetry was looked for, except any that an order of spins or orbitals brings, so the crystal may be unstable against one.", "The crystal's relaxation moved far from the starting structure.", "Through its 4 Br, Al shares no corner. Through its 2 N and 2 Cl, each P shares corners with 2 P (P–N–P 124 to 126°).", "The strongest bonds, judged by their lengths, form separate P₃N₃HCl₆ and AlBr₄ groups, and the shortest contact between those is H–Br at 2.32 Å. Between atoms other than H it is N–Br at 3.30 Å.", "The formation energy is relative to fcc Al, black P (measured enthalpies usually start from red P or else from white P, which lies higher), N₂ molecules, H₂ molecules, solid Br₂ and Cl₂ molecules.", "The PNCl₂ in the mixture lies 26 meV per atom below a measured form, which is in space group Pnma (COD 1527202).", "No moments survive from a start with parallel spins.", "The band gap is direct, at a point near k = (0.08, 0.24, 0.39). The valence bands are as high at the zone-boundary point k = (0, 0, 0.5), to within 0.01 eV. The conduction bands are as low at the zone-boundary point k = (0, 0.5, 0.5), to within 0.01 eV. Here k is in the reciprocal axes of the conventional cell."]}, "run_times": {"relaxation_and_ground_state": ["The learned potential PET-MAD, first guess at the structure, which DFT may not use (36 atoms): 16 s on 4 vCPUs (Intel Xeon).", "r²SCAN+rVV10 single point, 2 runs (36 atoms, 12 k-points, spin-polarised): 11 to 24 s each on 16 vCPUs.", "r²SCAN+rVV10 relaxation, 4 runs (36 atoms): from 11 s (8 k-points, 2 steps) to 29 s (12 k-points, 10 steps) on 16 vCPUs, summing to 87 s.", "r²SCAN+rVV10 single point with band energies, 2 runs (36 atoms, 12 k-points): 32 s (bands at 81 k-points) and 58 s (bands at 70 k-points) on 16 vCPUs.", "Together these used 58 vCPU-minutes."]}}